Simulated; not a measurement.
{"material": "Pd4S", "space_group": "P-42_1c (114)", "method": "Plane-wave PAW DFT in our DFT code, on a perfect, fully ordered crystal, which may really be disordered, or stable only at another pressure or temperature. The main method, r²SCAN, relaxed it at 0 K within its space group, and searched its primitive cell for a lower electronic or magnetic state. Its Fermi surface is in r²SCAN, PBEsol, LAK (the meta-GGA of Lebeda, Aschebrock and Kümmel), HSE06 and r²SCAN with spin–orbit coupling, all from that structure and any moments, with no further search. Spin–orbit coupling is left out unless it's named. The interpolated bands were cut into sheets at a row of energies, for a thermal mean at 295 K, and Chambers's formula was summed over the electrons' semiclassical orbits on them, without magnetic breakdown. Except in any section on phonons, the scattering isn't calculated. Every state is assumed to have either the same mean free path λ or the same relaxation time, whose size then cancels from the weak-field Hall coefficient.", "definitions": "The Hall tensor R is that of E = (R B) × J, and is negative for electrons. Its mean is a third of its trace. The Hall density is 1/|eR|, from that mean, and counts the carriers only for a single round pocket. ρλ is the resistivity times an equal path, and its mean is that of the mean conductivity. The Hall mobility is the size of the mean R over the mean resistivity, so in an anisotropic metal it mixes directions. It's left out where the anisotropy is extreme, or puts it above the mobility for every choice of axes. The ballistic conductance is per area of the named plane. x lies along a, y in the plane of a and b, and z at right angles to both.", "tests": "Our tests, as shares of a Hall tensor's largest component (or of 0.5e-10 m³/C, if that is more), for assumed scattering: in the main method, finer meshes and sheets moved about 4,000 metals' tensors at 0 K by a median 0.3%, about one in 100 by over 10%, and the worst by 56%. Our own sum over the triangles stands in for the orbits where the usual sheets failed, where ρλ differs over tenfold between directions, or where the tensors at 0 and 295 K lie very far apart. In PBEsol, VASP with BoltzTraP2 repeated 131 cells of up to 8 atoms within a median 2.5% for equal paths and 5% for equal times, though a tenth were over about 20% off, and the worst 73%. The finer settings moved the mean transverse magnetoresistance at 100 T nm by a median 0.3% of itself and up to 20%, where it's over 0.001%. HSE06's k-mesh is twice as coarse as the others', and neither it nor the phonons' meshes were tested.", "lab_check": "Our Hall coefficients missed their lab check, which was fixed beforehand for equal paths. In 15 nonmagnetic compounds at room temperature, two of them silicides and none an aluminide, the main method's differed from the measured ones by a median 59%, with one sign wrong, and 5 of 14 elements' signs were wrong too. For equal times the compounds' differed by 57%, with no sign wrong. With the phonons' own scattering they differed by 39%, with no sign wrong, in the 14 that gave a value. Most of the measurements are of films or were read off figures, and three doubtful ones were left out. Other studies of three of our worst misses, which we looked for only afterwards, differ from those used by up to tenfold and lie nearer to ours, so these figures may overstate our errors up to twofold.", "series": ["The Pd–S system: Hall coefficients"], "doubts": ["Some of these results are doubtful; see the notes after them."], "with_the_phonons'_scattering": "Its phonons weren't calculated, so its stability is unchecked too.", "Hall_coefficient_at_295_K_for_assumed_scattering_1e-10_m3_C": {"r²SCAN": {"equal_mean_free_paths": {"field along a": 2.83, "field along c": -0.241, "mean": 1.81}, "equal_relaxation_times": {"field along a": 2.46, "field along c": -5.1, "mean": -0.059}}, "PBEsol": {"equal_mean_free_paths": {"field along a": 2.96, "field along c": 0.177, "mean": 2.04}, "equal_relaxation_times": {"field along a": 2.14, "field along c": -4.74, "mean": -0.15}}, "LAK": {"equal_mean_free_paths": {"field along a": 2.28, "field along c": -0.376, "mean": 1.4}, "equal_relaxation_times": {"field along a": 2.32, "field along c": -5.04, "mean": -0.13}}, "HSE06": {"equal_mean_free_paths": {"field along a": 1.65, "field along c": 0.738, "mean": 1.35}, "equal_relaxation_times": {"field along a": 1.57, "field along c": -3.52, "mean": -0.126}}, "r²SCAN with spin–orbit coupling": {"equal_mean_free_paths": {"field along a": 3.42, "field along c": -0.628, "mean": 2.07}, "equal_relaxation_times": {"field along a": 2.3, "field along c": -5.94, "mean": -0.443}}}, "its_mean_for_equal_paths": {"sign": "All 5 methods with a value have it positive, though they share that assumption.", "range_across_methods_1e-10_m3_C": 0.72, "as_percent_of_their_mean_size": 42.0, "equal_times_give_the_opposite_sign_in": ["r²SCAN", "PBEsol", "LAK", "HSE06", "r²SCAN with spin–orbit coupling"]}, "by_band_in_r²SCAN_for_equal_paths": {"about": "The bands near the Fermi level, upwards in energy, but for those with next to no part. Two that a screw axis sticks together on a face of the zone count as one.", "bands": [{"percent_of_the_conductivity": 57.8, "part_of_the_mean_Hall_coefficient_1e-10_m3_C": 4.68}, {"percent_of_the_conductivity": 42.2, "part_of_the_mean_Hall_coefficient_1e-10_m3_C": -2.88}]}, "magnetoresistance": {"about": "The rise of the resistivity in a field, in % and to no finer than 0.001, for equal paths. It depends only on the field times the path. A mean is over fields and currents along x, y and z. These values have no lab check.", "transverse_mean": {"r²SCAN": {"100 T nm": 1.3, "1000 T nm": 39.0}, "PBEsol": {"100 T nm": 1.4, "1000 T nm": 41.0}, "LAK": {"100 T nm": 1.4, "1000 T nm": 38.0}, "HSE06": {"100 T nm": 1.4, "1000 T nm": 38.0}, "r²SCAN with spin–orbit coupling": {"100 T nm": 1.4, "1000 T nm": 40.0}}, "longitudinal_mean": {"r²SCAN": {"100 T nm": 0.62, "1000 T nm": 13.0}, "PBEsol": {"100 T nm": 0.69, "1000 T nm": 14.0}, "LAK": {"100 T nm": 0.61, "1000 T nm": 13.0}, "HSE06": {"100 T nm": 0.62, "1000 T nm": 13.0}, "r²SCAN with spin–orbit coupling": {"100 T nm": 0.64, "1000 T nm": 13.0}}, "in_r²SCAN_at_100_T_nm": {"field along x": {"current along x": 0.46, "current along y": 0.7, "current along z": 1.2}, "field along y": {"current along x": 0.7, "current along y": 0.46, "current along z": 1.2}, "field along z": {"current along x": 2.1, "current along y": 2.1, "current along z": 0.96}}}, "Fermi_surface": {"r²SCAN": {"rho_lambda_1e-16_ohm_m2": {"along a": 17.8, "along c": 34.0, "mean": 21.2}, "mean_speed_1e5_m_s": 3.05, "ballistic_conductance_1e15_S_m2": {"(001)": 0.252, "(100)": 0.38, "(110)": 0.401, "(101)": 0.346, "(111)": 0.37}}, "PBEsol": {"rho_lambda_1e-16_ohm_m2": {"along a": 18.1, "along c": 34.0, "mean": 21.4}, "mean_speed_1e5_m_s": 2.86, "ballistic_conductance_1e15_S_m2": {"(001)": 0.246, "(100)": 0.375, "(110)": 0.393, "(101)": 0.345, "(111)": 0.365}}, "LAK": {"rho_lambda_1e-16_ohm_m2": {"along a": 17.3, "along c": 34.7, "mean": 20.8}, "mean_speed_1e5_m_s": 3.1, "ballistic_conductance_1e15_S_m2": {"(001)": 0.254, "(100)": 0.389, "(110)": 0.411, "(101)": 0.349, "(111)": 0.376}}, "HSE06": {"rho_lambda_1e-16_ohm_m2": {"along a": 16.2, "along c": 33.6, "mean": 19.6}, "mean_speed_1e5_m_s": 4.18, "ballistic_conductance_1e15_S_m2": {"(001)": 0.271, "(100)": 0.419, "(110)": 0.439, "(101)": 0.368, "(111)": 0.398}}, "r²SCAN with spin–orbit coupling": {"rho_lambda_1e-16_ohm_m2": {"along a": 18.7, "along c": 35.5, "mean": 22.2}, "mean_speed_1e5_m_s": 2.93, "ballistic_conductance_1e15_S_m2": {"(001)": 0.237, "(100)": 0.356, "(110)": 0.382, "(101)": 0.33, "(111)": 0.355}}}, "at_0_K": {"Hall_coefficient_1e-10_m3_C": {"r²SCAN": {"equal_mean_free_paths": {"field along a": 3.08, "field along c": 0.894, "mean": 2.35}, "equal_relaxation_times": {"field along a": 2.47, "field along c": -5.13, "mean": -0.067}}}, "largest_change_of_a_component_with_finer_meshes_and_sheets_in_r²SCAN": {"equal_mean_free_paths": {"1e-10_m3_C": 0.007, "percent_of_the_largest_component": 0.2}, "equal_relaxation_times": {"1e-10_m3_C": 0.024, "percent_of_the_largest_component": 0.5}}}, "copper_calculated_likewise": {"Hall_coefficient_at_295_K_1e-10_m3_C": {"with_the_phonons'_scattering": {"r²SCAN": -0.399, "PBEsol": -0.389, "RPBE": -0.477}, "equal_mean_free_paths": {"r²SCAN": -0.357, "PBEsol": -0.358, "LAK": -0.35, "HSE06": -0.375}, "equal_relaxation_times": {"r²SCAN": -0.452, "PBEsol": -0.453, "LAK": -0.444, "HSE06": -0.472}}, "transverse_magnetoresistance_at_100_T_nm_percent": {"r²SCAN": 0.027, "PBEsol": 0.027, "LAK": 0.027, "HSE06": 0.028}}, "structure_in_r²SCAN": {"conventional_cell": {"lengths_A": [5.1509, 5.1509, 5.6162], "angles_deg": [90.0, 90.0, 90.0]}, "primitive_vectors_A": [[5.1509, 0.0, 0.0], [0.0, 5.1509, 0.0], [0.0, 0.0, 5.6162]], "fractional_sites": [["Pd", 0.1485, 0.2678, 0.3422], ["Pd", 0.8515, 0.7322, 0.3422], ["Pd", 0.2678, 0.8515, 0.6578], ["Pd", 0.7322, 0.1485, 0.6578], ["Pd", 0.3515, 0.7678, 0.1578], ["Pd", 0.6485, 0.2322, 0.1578], ["Pd", 0.2322, 0.3515, 0.8422], ["Pd", 0.7678, 0.6485, 0.8422], ["S", 0.0, 0.0, 0.0], ["S", 0.5, 0.5, 0.5]]}, "notes_on_the_results": {"doubts": ["In HSE06 the program warned of a possible lower state, with a gap or unpaired spins, though true metals can get that warning too. None was searched for.", "The mean Hall coefficient's sign depends on the scattering: r²SCAN's for equal paths is the opposite of that for equal times, and so may be wrong.", "In r²SCAN its bands' parts of the mean Hall coefficient for equal paths nearly cancel, so unequal scattering could change even its sign."]}, "run_times": ["r²SCAN relaxation of the crystal, with a search for lower electronic states, in our DFT code (10 atoms): 171 s on 32 vCPUs (AMD EPYC 9755).", "r²SCAN Fermi sheets at 295 K, with their orbits in a magnetic field, in our DFT code (10 atoms): 70 s on 16 vCPUs (AMD EPYC).", "r²SCAN Fermi sheets at 0 K, with their orbits in a magnetic field, in our DFT code, 2 runs (10 atoms): 32 to 40 s each on 16 vCPUs (AMD EPYC, Intel Xeon).", "PBEsol Fermi sheets at 295 K, with their orbits in a magnetic field, in our DFT code (10 atoms): 53 s on 16 vCPUs (AMD EPYC).", "LAK Fermi sheets at 295 K, with their orbits in a magnetic field, in our DFT code (10 atoms): 70 s on 16 vCPUs (Intel Xeon).", "HSE06 Fermi sheets at 295 K, with their orbits in a magnetic field, in our DFT code (10 atoms): 135 s on 16 vCPUs (AMD EPYC).", "r²SCAN with spin–orbit coupling Fermi sheets at 295 K, with their orbits in a magnetic field, in our DFT code (10 atoms): 205 s on 16 vCPUs (AMD EPYC)."]}